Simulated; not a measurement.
{"formula": "Ru5PdAl6", "space_group": "Immm", "property": "electric field gradients and quadrupole couplings", "method": {"name": "r²SCAN", "program": "our DFT code", "known_error": "In our tests on 74 crystals, 83 quadrupole couplings of various elements lay typically 10% from the measured ones, and within 25% four times in five, though small ones can be far off."}, "notes": ["The gradients are for atoms at rest. Vzz is the tensor's principal value of largest size. A coupling is the size of eQVzz/h, for the isotope's tabulated quadrupole moment Q (Stone, IAEA, INDC(NDS)-0833, 2021). A site's number counts its element's sites in the structure's order.", "The gradient at Pd is what is left of large parts that cancel. In our repeats of gradients over 0.3 × 10²¹ V/m² that passed our other checks, our DFT code's and VASP's sizes differed by over a quarter at 3 of 36 sites of Pd and 12 of 55 of Pt."], "caution": "Some of these results are doubtful; see the notes after them.", "structure": {"cell": {"a": 4.225, "b": 5.99, "c": 12.655}, "sites": [["Ru", "2a", 0, 0, 0], ["Ru", "4i", 0, 0, 0.3392], ["Ru", "4j", 0.5, 0, 0.1682], ["Pd", "2d", 0.5, 0, 0.5], ["Al", "4h", 0, 0.2629, 0.5], ["Al", "8l", 0, 0.2434, 0.1706]], "relaxed_in": "r²SCAN", "starting_structure": "a calculated one from the Alexandria database"}, "values": {"sites": {"Ru1": {"Vzz_1e21_V_per_m2": 8.52, "asymmetry": 0.03, "isotope": "101Ru", "quadrupole_coupling_size_MHz": 94.8, "highest_NQR_line_MHz": 28.4}, "Ru2": {"Vzz_1e21_V_per_m2": -4.22, "asymmetry": 0.08, "isotope": "101Ru", "quadrupole_coupling_size_MHz": 47.0, "highest_NQR_line_MHz": 14.1}, "Ru3": {"Vzz_1e21_V_per_m2": 0.96, "asymmetry": 0.96, "isotope": "101Ru", "quadrupole_coupling_size_MHz": 10.6, "highest_NQR_line_MHz": 2.83}, "Pd": {"Vzz_1e21_V_per_m2": 2.45, "asymmetry": 0.94, "isotope": "105Pd", "quadrupole_coupling_size_MHz": 39.1, "highest_NQR_line_MHz": 10.5}, "Al1": {"Vzz_1e21_V_per_m2": 0.82, "asymmetry": 0.75, "Vzz_axis": "along a", "isotope": "27Al", "quadrupole_coupling_size_MHz": 2.92, "highest_NQR_line_MHz": 0.804}, "Al2": {"Vzz_1e21_V_per_m2": 0.79, "asymmetry": 0.03, "Vzz_axis": "along its bonds to Pd and Ru", "isotope": "27Al", "quadrupole_coupling_size_MHz": 2.82, "highest_NQR_line_MHz": 0.845}}}, "ground_state": {"method": "r²SCAN", "program": "our DFT code", "energy_above_hull_meV_per_atom": 2, "magnetic_order": "none"}, "notes_on_the_results": {"notes": ["By Löwdin's projections, Al1's p orbital along the axis of Vzz holds 0.70 electrons, and the two across it 0.72 each on average; Al2's p orbital along the axis of Vzz holds 0.70 electrons, and the two across it 0.71 each on average. These counts move charge from anions to cations, so they compare only between sites with like neighbours, and to about 0.03 electron. In our tests an imbalance of under 0.2 electron followed the gradient poorly.", "At Ru1, Ru2, Ru3 and Pd, a coarser mesh of k-points may change the gradient by up to a quarter, or by 0.04 × 10²¹ V/m² where it is small.", "Where the asymmetry is near 1, Vzz's sign and axis say little."]}, "run_times": {"this_property": ["Our DFT code, r²SCAN single point with electric field gradients (12 atoms, 1,125 k-points): 11 s on 16 vCPUs (AMD EPYC).", "Our DFT code, r²SCAN single point with electric field gradients (12 atoms, 540 k-points): 21 s on 4 vCPUs (AMD EPYC).", "Our DFT code, r²SCAN single point (12 atoms, 540 k-points): 29 s on 4 vCPUs (AMD EPYC).", "Together these used 6.3 vCPU-minutes."]}}